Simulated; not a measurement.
{"material": "amorphous SiO₂/largely crystalline HfO₂ with an oxide layer of 75% Al and 25% Nb", "family": "dipole layers between amorphous silica and largely crystalline hafnia", "design": {"dopant": "Nb", "codopant": "Al", "share": 75}, "added_cations_1e14_per_cm2": {"Al": 5.44, "Nb": 1.81}, "method": "Learned potentials made this structure. NEP89 quenched the two films, and PET-MAD relaxed them, and then, with every mass set to 25 u, melted the middle of the stack at 5000 K, held it at 3200 K for 4.5 ps, cooled it to 1400 K in 9 ps and then to 100 K, and relaxed it. r²SCAN at 500 eV (PAW, Γ point, dipole correction) then relaxed it for up to 12 steps, towards 0.12 eV/Å. Atoms tagged 0 stayed where the potentials put them, and those tagged 2 moved as one body. The undoped stacks' and crystalline oxides' values were calculated beforehand in the DFT code, with the same PAW files. A threshold shift is the vacuum step of a blank, which is the same stack with a layer of HfO₂, less this stack's.", "check_against_measurements": "This method missed its check: for six elements, differences between mean shifts were 0.32 V off, where 0.25 was allowed and predicting no change gives 0.44. That supports a large change's direction, and not its size. The other quantities are unchecked. Measured with Al alone, in other stacks: +40 mV for each 10¹⁴/cm² (Suarez-Segovia et al., IEEE Electron Device Letters), and +0.12 V for 0.56 nm of its oxide (Zheng et al., IEEE Transactions on Electron Devices, 2022). No measured shift was compared for Nb.", "limits": "There is no silicon channel, gate metal or fixed charge, and the layer was put at the interface by hand. The potentials have no explicit long-range electrostatics. PET-MAD's energies favour large dipoles more than r²SCAN's do, so it probably exaggerates differences between layers. The slab's free faces can set its gap. The melt's height is fixed by an assumed volume for each oxide, which the added thickness mostly repeats.", "note": "This is one small glass. Its step scatters from glass to glass by 0.6 to 1.2 V, depending on the layer, so only the mean of many is a prediction. A state's shares are as the DFT code divides it among the atoms, and another division would give other shares.", "zero_of_the_shifts": "The blank only adds HfO₂ to HfO₂, which should shift nothing, yet its vacuum step lies 0.26 ± 0.05 V from that of the stack with no layer, for an unknown cause. So the zero of these shifts is unsure by about that much, and those from the blank were mostly more negative than the measured ones.", "threshold_shift_of_all_cells_V": {"mean": 0.291, "standard_error": 0.074, "cells": 128, "mean_from_the_stack_with_no_layer": 0.556}, "r2SCAN": {"vacuum_step_hafnia_less_silica_eV": -0.744, "slab_gap_eV": 3.046, "highest_filled_state_shares": {"O": 0.96, "Si": 0.0, "Hf": 0.04, "Al": 0.0, "Nb": 0.0}, "lowest_empty_state_shares": {"O": 0.32, "Si": 0.01, "Hf": 0.02, "Al": 0.01, "Nb": 0.64}, "threshold_shift_V": -1.255, "largest_force_left_eV_per_angstrom": 0.1, "dopants": {"Al": {"effective_coordination_number": 4.05, "oxygen_bond_angstrom": 1.789, "share_of_its_oxygens_on_Si": 0.43, "share_of_its_oxygens_on_Hf": 0.57}, "Nb": {"effective_coordination_number": 5.23, "oxygen_bond_angstrom": 1.96, "share_of_its_oxygens_on_Si": 0.36, "share_of_its_oxygens_on_Hf": 0.45}}, "Si_O_Si_bridges": 41, "oxygens_on_one_Si": 14, "O_O_bonds": 0}, "HSE06_on_that_structure": {"vacuum_step_hafnia_less_silica_eV": -0.795, "slab_gap_eV": 4.094}, "structure_from_the_learned_potentials": {"cell_angstrom": [10.5, 10.5, 29.0], "elements": "O O O O Si O O Si O O O Si O O Si O O Si O O O O O O O O O O Si O Si O Si O O Si O Si O O O O Si O Si O O Si O O Si Si Si O O Si O O O O O Si Si O Si Si O Si Si Si O O O O O O O O O O O Hf Hf O Hf Hf O O O O O O O O O O O O O Hf O Hf O Hf O O O Hf O O O O Hf O O O O O Hf O Hf O Hf Hf Hf Hf Hf Hf Hf Hf O O O Hf Hf O O Hf O O O Hf O Hf O Al O O O Nb Al O O O Al O O Nb O Al O Al O O O Al", "tags": "1011110101001111001100110100100110001000100101010101011100000001010010011121111122212121112221212222221212111222111122121121111121221222222211121111111111111111111111", "positions_angstrom": [[1.043, 1.963, 9.997], [8.316, 8.392, 5.598], [6.053, 5.237, 12.187], [0.8, 9.928, 12.637], [9.728, 4.368, 14.773], [5.166, 1.273, 12.867], [6.318, 6.711, 5.42], [4.002, 1.899, 11.898], [1.421, 1.264, 5.674], [6.381, 0.304, 10.419], [6.534, 1.057, 6.099], [5.37, 5.598, 6.112], [4.276, 9.22, 10.164], [4.314, 5.508, 10.022], [8.903, 7.476, 11.125], [1.709, 1.126, 15.178], [9.181, 1.003, 5.74], [1.27, 0.757, 8.971], [7.77, 0.608, 12.801], [9.164, 1.016, 10.378], [0.269, 9.429, 5.874], [5.67, 9.144, 5.906], [7.984, 7.372, 12.411], [2.983, 7.481, 8.875], [2.613, 5.385, 7.715], [5.393, 3.75, 15.939], [7.86, 4.992, 8.276], [8.038, 2.604, 7.456], [4.501, 5.035, 11.597], [3.978, 0.631, 5.875], [2.709, 4.539, 6.33], [8.982, 6.237, 10.123], [2.779, 8.666, 9.946], [3.137, 3.019, 6.628], [5.168, 0.045, 8.172], [8.206, 8.943, 8.499], [1.591, 9.771, 9.624], [0.126, 0.5, 6.257], [1.202, 4.577, 5.738], [2.591, 0.856, 8.044], [4.276, 3.445, 11.63], [9.595, 8.329, 7.92], [6.825, 8.054, 6.181], [10.304, 2.473, 12.216], [2.78, 1.459, 6.543], [3.954, 1.213, 10.446], [8.992, 4.563, 5.936], [7.041, 4.72, 13.395], [10.44, 6.802, 5.946], [2.68, 1.75, 12.881], [10.389, 5.257, 6.419], [1.163, 8.383, 12.347], [3.793, 6.082, 8.555], [10.393, 7.792, 11.565], [9.465, 3.664, 10.035], [6.63, 1.514, 13.53], [3.939, 5.173, 5.443], [8.042, 10.459, 7.933], [7.034, 8.044, 7.81], [0.086, 0.824, 7.87], [4.993, 6.322, 7.512], [9.786, 8.22, 6.305], [7.77, 4.099, 6.926], [8.3, 8.853, 10.198], [9.235, 4.966, 9.145], [4.962, 0.105, 9.766], [6.305, 4.276, 6.268], [5.329, 0.082, 6.549], [10.073, 2.303, 10.647], [7.97, 1.132, 6.821], [10.423, 5.112, 8.053], [2.415, 8.089, 11.402], [6.8, 5.888, 14.617], [4.448, 3.635, 19.905], [5.629, 7.109, 23.526], [4.042, 5.198, 17.87], [9.487, 3.34, 19.708], [4.365, 1.846, 17.954], [4.524, 7.059, 19.975], [1.765, 3.263, 19.68], [8.391, 1.857, 21.764], [1.671, 8.854, 23.152], [4.258, 0.106, 22.053], [6.882, 3.599, 19.62], [9.505, 3.607, 22.053], [5.641, 5.355, 19.416], [5.67, 5.352, 21.57], [1.573, 0.073, 18.676], [6.869, 5.195, 17.714], [6.804, 10.423, 19.393], [8.071, 7.103, 23.578], [2.819, 0.105, 23.577], [3.142, 5.356, 21.765], [1.648, 6.555, 16.051], [0.378, 7.107, 23.524], [9.785, 0.026, 19.929], [5.629, 3.605, 23.528], [0.421, 8.853, 21.567], [2.819, 3.605, 23.58], [1.671, 5.355, 23.152], [8.07, 0.104, 23.576], [6.923, 8.854, 23.154], [4.168, 1.252, 15.607], [1.671, 1.853, 23.152], [8.488, 9.466, 17.288], [0.419, 5.356, 21.566], [6.753, 1.119, 15.13], [0.999, 8.858, 19.612], [3.973, 6.263, 15.329], [3.142, 1.856, 21.764], [8.393, 8.854, 21.763], [8.391, 5.356, 21.762], [8.278, 3.518, 18.051], [9.685, 1.984, 17.562], [2.797, 3.849, 14.776], [9.869, 0.481, 15.06], [8.07, 3.606, 23.58], [5.669, 1.847, 21.57], [0.506, 1.149, 13.466], [0.419, 1.846, 21.568], [3.207, 7.469, 17.122], [4.414, 0.142, 20.019], [6.922, 1.853, 23.154], [8.355, 9.095, 19.171], [5.284, 8.868, 19.374], [0.368, 1.896, 19.312], [3.108, 3.44, 18.348], [2.798, 0.272, 17.006], [4.256, 3.606, 22.056], [5.826, 1.74, 19.467], [2.819, 7.105, 23.578], [5.67, 8.853, 21.57], [2.176, 7.575, 18.778], [9.508, 0.106, 22.051], [6.922, 5.355, 23.154], [3.142, 8.855, 21.763], [0.379, 3.607, 23.522], [4.257, 7.107, 22.054], [5.629, 0.106, 23.526], [0.378, 0.105, 23.524], [8.675, 4.787, 13.527], [8.17, 9.997, 15.491], [6.991, 8.706, 14.696], [9.508, 7.106, 22.051], [6.784, 3.134, 13.523], [7.904, 0.129, 11.096], [6.902, 2.066, 17.613], [4.074, 9.354, 17.665], [9.496, 8.039, 14.972], [2.394, 5.604, 14.337], [3.065, 2.125, 14.598], [1.898, 9.05, 16.239], [1.535, 7.656, 13.747], [3.39, 5.646, 12.637], [5.612, 2.019, 16.373], [9.867, 7.782, 19.512], [5.301, 7.21, 17.263], [5.613, 5.604, 16.263], [0.505, 5.259, 14.26], [7.976, 7.406, 14.166], [9.051, 4.465, 16.243], [0.251, 1.833, 16.171], [6.964, 7.707, 19.354], [1.717, 2.223, 17.315], [10.393, 2.876, 14.78], [0.744, 7.941, 15.332]]}, "structure_after_r2SCAN": {"cell_angstrom": [10.5, 10.5, 29.0], "elements": "O O O O Si O O Si O O O Si O O Si O O Si O O O O O O O O O O Si O Si O Si O O Si O Si O O O O Si O Si O O Si O O Si Si Si O O Si O O O O O Si Si O Si Si O Si Si Si O O O O O O O O O O O Hf Hf O Hf Hf O O O O O O O O O O O O O Hf O Hf O Hf O O O Hf O O O O Hf O O O O O Hf O Hf O Hf Hf Hf Hf Hf Hf Hf Hf O O O Hf Hf O O Hf O O O Hf O Hf O Al O O O Nb Al O O O Al O O Nb O Al O Al O O O Al", "tags": "1011110101001111001100110100100110001000100101010101011100000001010010011121111122212121112221212222221212111222111122121121111121221222222211121111111111111111111111", "positions_angstrom": [[1.04, 1.974, 9.98], [8.316, 8.392, 5.598], [6.014, 5.283, 12.116], [0.758, 9.99, 12.562], [9.698, 4.469, 14.64], [5.138, 1.287, 12.809], [6.318, 6.711, 5.42], [3.969, 1.928, 11.866], [1.421, 1.264, 5.674], [6.385, 0.333, 10.397], [6.534, 1.057, 6.099], [5.37, 5.598, 6.112], [4.275, 9.241, 10.166], [4.309, 5.498, 9.99], [8.905, 7.49, 11.099], [1.653, 1.2, 15.113], [9.181, 1.003, 5.74], [1.27, 0.757, 8.971], [7.741, 0.632, 12.792], [9.184, 0.983, 10.384], [0.269, 9.429, 5.874], [5.67, 9.144, 5.906], [7.97, 7.408, 12.368], [2.996, 7.491, 8.868], [2.613, 5.385, 7.715], [5.315, 3.909, 15.805], [7.86, 4.992, 8.276], [8.038, 2.604, 7.456], [4.468, 5.057, 11.563], [3.978, 0.631, 5.875], [2.709, 4.539, 6.33], [8.994, 6.235, 10.12], [2.785, 8.677, 9.934], [3.137, 3.019, 6.628], [5.168, 0.045, 8.172], [8.206, 8.943, 8.499], [1.589, 9.774, 9.613], [0.126, 0.5, 6.257], [1.202, 4.577, 5.738], [2.591, 0.856, 8.044], [4.254, 3.47, 11.605], [9.595, 8.329, 7.92], [6.825, 8.054, 6.181], [10.283, 2.532, 12.174], [2.78, 1.459, 6.543], [3.94, 1.237, 10.412], [8.992, 4.563, 5.936], [7.021, 4.767, 13.302], [10.44, 6.802, 5.946], [2.639, 1.808, 12.832], [10.389, 5.257, 6.419], [1.143, 8.448, 12.306], [3.793, 6.082, 8.555], [10.392, 7.821, 11.521], [9.426, 3.632, 9.983], [6.586, 1.564, 13.479], [3.939, 5.173, 5.443], [8.042, 10.459, 7.933], [7.034, 8.044, 7.81], [0.086, 0.824, 7.87], [4.993, 6.322, 7.512], [9.786, 8.22, 6.305], [7.77, 4.099, 6.926], [8.289, 8.857, 10.182], [9.235, 4.966, 9.145], [4.959, 0.125, 9.763], [6.305, 4.276, 6.268], [5.329, 0.082, 6.549], [10.063, 2.3, 10.619], [7.97, 1.132, 6.821], [10.423, 5.112, 8.053], [2.409, 8.123, 11.391], [6.799, 5.958, 14.501], [4.348, 3.899, 19.744], [5.504, 7.374, 23.375], [3.903, 5.436, 17.706], [9.4, 3.586, 19.564], [4.291, 2.072, 17.83], [4.369, 7.311, 19.804], [1.672, 3.482, 19.533], [8.266, 2.123, 21.613], [1.546, 9.12, 23.001], [4.132, 0.371, 21.902], [6.789, 3.874, 19.484], [9.38, 3.873, 21.902], [5.561, 5.645, 19.262], [5.544, 5.617, 21.419], [1.457, 0.265, 18.545], [6.796, 5.39, 17.546], [6.69, 10.658, 19.27], [7.946, 7.369, 23.428], [2.694, 0.37, 23.426], [3.017, 5.621, 21.614], [1.584, 6.618, 15.995], [0.253, 7.372, 23.373], [9.661, 0.252, 19.782], [5.504, 3.87, 23.377], [0.296, 9.119, 21.416], [2.694, 3.87, 23.429], [1.546, 5.62, 23.001], [7.945, 0.37, 23.426], [6.798, 9.119, 23.003], [4.108, 1.374, 15.524], [1.546, 2.118, 23.002], [8.376, 9.62, 17.196], [0.294, 5.621, 21.415], [6.687, 1.206, 15.083], [0.842, 9.055, 19.473], [3.908, 6.437, 15.176], [3.017, 2.122, 21.613], [8.268, 9.12, 21.612], [8.266, 5.621, 21.611], [8.196, 3.744, 17.915], [9.591, 2.183, 17.449], [2.72, 3.954, 14.707], [9.802, 0.593, 14.998], [7.945, 3.872, 23.429], [5.544, 2.112, 21.42], [0.466, 1.197, 13.421], [0.294, 2.112, 21.417], [3.122, 7.542, 17.102], [4.289, 0.407, 19.864], [6.797, 2.119, 23.004], [8.207, 9.299, 19.092], [5.162, 9.127, 19.272], [0.261, 2.127, 19.19], [3.008, 3.652, 18.206], [2.697, 0.381, 16.91], [4.131, 3.872, 21.906], [5.732, 2.006, 19.338], [2.694, 7.37, 23.427], [5.545, 9.118, 21.419], [1.989, 7.728, 18.691], [9.382, 0.371, 21.9], [6.797, 5.62, 23.004], [3.017, 9.12, 21.612], [0.254, 3.872, 23.371], [4.132, 7.372, 21.903], [5.504, 0.372, 23.375], [0.253, 0.371, 23.373], [8.65, 4.798, 13.375], [8.101, 10.085, 15.384], [6.923, 8.771, 14.614], [9.382, 7.371, 21.9], [6.737, 3.181, 13.435], [7.893, 0.137, 11.092], [6.823, 2.288, 17.506], [3.971, 9.477, 17.572], [9.44, 8.132, 14.898], [2.343, 5.71, 14.247], [2.986, 2.237, 14.542], [1.787, 9.146, 16.183], [1.507, 7.746, 13.715], [3.336, 5.691, 12.553], [5.522, 2.191, 16.283], [9.702, 7.974, 19.453], [5.234, 7.349, 17.133], [5.537, 5.772, 16.11], [0.449, 5.386, 14.117], [7.925, 7.481, 14.112], [8.995, 4.631, 16.087], [0.175, 1.971, 16.093], [6.824, 7.894, 19.249], [1.638, 2.398, 17.184], [10.372, 2.99, 14.687], [0.681, 8.013, 15.288]]}, "run_times": ["melt and quench of 2 cells with the learned potential PET-MAD, 64 runs (166 atoms): 2,433 to 7,485 s each on 4 vCPUs (AMD EPYC, Intel Xeon).", "r²SCAN relaxation, 128 runs (166 atoms): 93 to 1,123 s each on 16 vCPUs (AMD EPYC, Intel Xeon).", "HSE06 single point, 4 runs (166 atoms): 483 to 681 s each on 16 vCPUs (AMD EPYC)."]}